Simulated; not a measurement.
{"formula": "KSc2F7", "space_group": "Cmmm", "property": "point defect", "of": {"defect": "K vacancy"}, "method": {"name": "r²SCAN supercell at one k-point, searched from several starting structures in PBEsol, corrected for its size, and set against HSE06's band edges", "program": "VASP 6.6.1, with our DFT code for the band edges and the permittivity, and pydefect 0.10.1 for the correction", "known_error": "This sort of defect wasn't checked systematically, but donors' levels deeper than 0.1 eV were 0.4 eV from measured ones on average, and anion vacancies' 0.6 eV, and localised holes were up to 0.8 eV too deep; formation energies were 0.5 eV off for Schottky and Frenkel pairs, nearly all in halides, and a like calculation of neutral oxygen vacancies was 0.8 eV off."}, "notes": ["Charges from +3 to −1 were calculated, in a supercell of 60 atoms whose images lie 10.2 Å apart. There, at one mean-value k-point, away from Γ, VASP relaxed 14 defect structures with PBEsol, and then, with r²SCAN, the best at each charge that the defect held. A relaxation stops, often at its first step in the second functional, once it is predicted to gain under 4 meV more in the first or 8 meV in the second, and that gain is counted. One that runs out of steps may have up to 50 meV left. The size correction (after Kumagai and Oba) uses a static permittivity of 7.5 to 11.6 by axis.", "The remaining notes are on the crystal's structure and ground state.", "The gap of a halide in r²SCAN is typically 25 to 35% too narrow, by our tests."], "caution": "Some of these results are doubtful; see the notes after them.", "values": {"host_band_gap_eV": 8.34, "stable_charges": [0, -1], "further_charges_may_be_stable": true, "transition_levels": [{"charges": "0/-1", "above_valence_band_eV": 2.54, "below_conduction_band_eV": 5.8, "kind": "hole localised at the defect"}], "formation_energy_with_fermi_level_at_valence_band_top_eV": {"+1": null, "0": 0.9, "-1": 3.45}, "formation_energy_with_fermi_level_in_mid_gap_eV": -0.72, "growth_for_these_energies": {"favours_the_defect": "most", "chemical_potentials_from_elements_at_0_K_eV": {"K": -5.49}, "in_equilibrium_with": ["F₂ gas at 1000 K and 1 bar", "solid ScF₃ from the Materials Project"]}, "opposite_growth": {"chemical_potentials_from_elements_at_0_K_eV": {"K": -0.45}, "in_equilibrium_with": ["elemental Sc", "solid K₂ScF₅ (structure by analogy)"], "adds_to_formation_energy_eV": 5.04}, "unpaired_electrons": {"0": 1, "-1": 0}, "capture_of_a_carrier": {"charge_before": 0, "captures": "electron", "zero_phonon_line_eV": 5.8, "relaxation_energy_eV": 2.63, "mean_phonon_energy_meV": 60, "huang_rhys_factor": 43.9, "classical_barrier_to_nonradiative_capture_eV": 0.96, "emission_peak_if_radiative_eV": 3.17, "emission_width_at_300_K_eV": 1.03}}, "structure": {"cell": {"a": 6.525, "b": 10.59, "c": 4.043}, "sites": [["K", "2a", 0, 0, 0], ["Sc", "4j", 0, 0.3068, 0.5], ["F", "2c", 0.5, 0, 0.5], ["F", "4i", 0, 0.2968, 0], ["F", "8q", 0.1893, 0.1444, 0.5]], "relaxed_in": "r²SCAN", "starting_structure": "a calculated one from the Materials Project"}, "ground_state": {"method": "r²SCAN", "program": "our DFT code", "energy_above_hull_meV_per_atom": 0, "magnetic_order": "none"}, "notes_on_the_results": {"notes": ["Aligned by the mean electrostatic potential, HSE06's valence-band top lies 1.03 eV below r²SCAN's, and its conduction-band bottom 0.73 eV above r²SCAN's, whose gap is 6.58 eV with the supercell's settings. Unless it is said below, a deep level stays put while those edges move, so its depth changes by that edge's shift.", "At the level (0/−1) the hole is localised on a pair of F that were 2.37 Å apart. Its energy is taken from the orbital that it empties, in the distorted cell with that orbital filled, since r²SCAN would spread it out, and moves with the valence-band top from r²SCAN to HSE06. It isn't known whether the defect can turn positive, since no starting structure put a second hole into the first one's distortion.", "At a charge of −1, its 10 nearest F (at first 2.82 to 3.14 Å away) move about 0.1 Å outwards. At a charge of 0 the defect has the localised hole. It is shared by two F, which close from 2.37 to 1.93 Å and hold 54% and 43% of its orbital.", "At a charge of 0 the defect can capture an electron from the conduction-band bottom, which frees 5.80 eV. The atoms then move, by 3.7 amu^½ Å in mass-weighted distance, and give 2.63 eV to phonons, so the emission peaks at 3.17 eV. Of that relaxation, 0.65 eV is the correction for the cell's size, mostly for the ions' polarisation beyond it. The motion and its forces are only those within the cell. By the forces that set off that motion, the phonons' mean energy is 60 meV, and so the Huang–Rhys factor is 44. That makes the band 0.93 eV wide at half its height in the cold, and 1.03 eV at 300 K. The two states' parabolas cross 0.96 eV up, which is the classical barrier to capture without light. Any error in HSE06's gap passes into these energies. Stiff modes rule the phonons' mean energy, so the Huang–Rhys factor is a lower bound. The electron is taken from its band's edge, though by this method it first traps itself in this crystal, by 0.97 eV, which would lower the zero-phonon line by as much. In our tests in GaN, this method's emission peaks were 0.15 to 0.9 eV too low.", "Where this defect's charge is +1, an atom has left its site, or a carrier lies some way off, so the defect has no clear centre. The size correction's point charge is then put at whichever of several places, among the defect's parts, makes the correction largest. One point charge describes so extended a defect only roughly, so that energy and its levels are less sure.", "By this method a hole also traps itself in the perfect crystal, by 1.97 eV, so no more than the rest of its depth binds it to the defect.", "F₂ is taken as no richer than at 1000 K and 1 bar, and all else is at 0 K. With the Fermi level less than 4.89 eV below the conduction-band bottom its energy is below zero, so it would form until it had pushed the Fermi level back.", "HSE06 often makes so wide a gap too narrow, by a few tenths of an eV or, in the widest, by over 2 eV, so levels may lie further from one edge or both than is given, and one just inside the true gap may be missed. The edges' error also passes into the formation energies of charged states, and of those with a shallow or localised carrier.", "At one or more charges, the potentials at the distant atoms, on which the correction for the supercell's size is aligned, disagree among themselves. So that correction is unusually uncertain there, and the values that it's likeliest to spoil aren't given."]}, "run_times": {"this_property": ["Our DFT code, r²SCAN single point (10 atoms, 72 k-points): 8 s on 4 vCPUs (Intel Xeon).", "Our DFT code, HSE06 single point with band energies (10 atoms, 45 k-points, bands at 3 k-points): 15 s on 16 vCPUs (Intel Xeon).", "Our DFT code, r²SCAN single point with band energies (10 atoms, 175 k-points, bands at 4 k-points): 14 s on 4 vCPUs (Intel Xeon).", "Our DFT code, r²SCAN DFPT Γ-point phonons, permittivity and Born charges with their ground state (10 atoms, 72 k-points, further k-points of its own for the field's response): 17 s on 16 vCPUs (AMD EPYC).", "pydefect, finite-size charge corrections, 18 runs: 2 to 3 s each on 4 vCPUs, summing to 42 s.", "Its runs, timed or not, include those on the perfect crystal, and any on an element, but not those behind its hull of competing phases."]}}